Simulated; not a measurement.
{"formula": "Ag3AuSe2", "space_group": "I4_132", "property": "lattice thermal conductivity", "of": {"temperature_K": 300}, "method": {"name": "the phonons' Boltzmann equation with three-phonon, four-phonon and isotope scattering, and wave-like tunnelling between branches, on forces from r²SCAN", "program": "The DFT code, phono3py 4.13 and FourPhonon 1.3, with our own scripts for the force constants", "known_error": "In our tests near 300 K, some in PBEsol, crystals that were too anharmonic for this method or had imaginary modes came out at 0.3 to 4 times the measured value."}, "notes": ["Wavevectors q are in the reciprocal axes of the conventional cell.", "The values leave out spin–orbit coupling.", "The remaining notes are on the crystal's structure and ground state.", "r²SCAN puts Cu's and Ag's filled d levels too high, so such a compound's gap is typically 0.6 to 1.1 eV too narrow, and can close."], "caution": "Some of these results are doubtful; see the notes after them.", "values": {"conductivity_W_per_m_K": null}, "structure": {"cell": {"a": 10.036}, "sites": [["Ag", "24f", 0.3708, 0, 0.25], ["Au", "8a", 0.125, 0.125, 0.125], ["Se", "16e", 0.2675, 0.2675, 0.2675]], "relaxed_in": "r²SCAN", "starting_structure": "a measured one from the Crystallography Open Database"}, "ground_state": {"method": "r²SCAN", "program": "dft", "energy_above_hull_meV_per_atom": 0, "magnetic_order": "none"}, "notes_on_the_results": {"notes": ["The conductivity isn't settled, since in displacements as large as thermal motion's at 300 K the cubic forces are 31.0% of the harmonic ones, and we trust force constants of the lattice at rest only up to 30%. The fitted force constants give no imaginary phonon.", "Its phonons' widths are on average 16.7% of their frequencies, counting none as over 100%, where we trust this perturbation theory only up to 8%. The solution itself came to 0.35 W/(m K), as a mean over directions. That and the figures below may be far off, and count as no values. In our tests, crystals that were too anharmonic mostly came out at 0.4 to 0.9 times their measured conductivities, but CuI at 4 times. The force constants were fitted to the forces in 46 randomly displaced supercells, with Born charges found by perturbation theory with r²SCAN.", "The heat capacity is 1.93 MJ/(m³ K). In displacements as large as classical thermal motion's, the cubic forces are 31% of the harmonic ones. The strongest bonds set that figure, which says little of a loosely held atom. Over all the modes, most of which carry little heat, the phonons' widths are on average 16.7% of their frequencies. Four-phonon collisions make 21% of the scattering of those that carry the heat.", "Half of the heat is carried by phonons below 19 cm⁻¹, and nine tenths below 102, in a spectrum that reaches 218 and whose widest gap runs from 184 to 211. Half is carried by free paths of over 5.7 nm, in modes that hold 0.42% of the heat capacity. Half is carried by phonons that are faster than 1.0 km/s, and half by those that live longer than 4.9 ps. These medians follow whichever modes still carry the heat, so more scattering can raise them.", "By frequency, in steps of 20 cm⁻¹ from zero, the shares of the heat are 59, 21, 5, 4, 2, 4 and 4%, with 3% above 140. By branch, counted from the lowest at each wavevector, the first 6 carry 24, 20, 28, 2, 0 and 0%, and the other 66 together 26%.", "These are the 8 modes with the largest shares of the heat on this mesh of 343 wavevectors, each with its number of equivalent wavevectors, its frequency, speed and lifetime, and their joint share: branch 3 at q = (1/7, 1/7, 0), ×12, 19 cm⁻¹, 2.6 km/s, 8.3 ps, 22.7%; branch 1 at q = (1/7, 1/7, 0), ×12, 7 cm⁻¹, 1.0 km/s, 20 ps, 8.3%; branch 2 at q = (1/7, 1/7, 0), ×12, 9 cm⁻¹, 1.2 km/s, 11 ps, 6.6%; branch 2 at q = (2/7, 1/7, 1/7), ×24, 14 cm⁻¹, 1.2 km/s, 5.3 ps, 4.2%; branch 3 at q = (2/7, 0, 0), ×6, 25 cm⁻¹, 2.2 km/s, 4.9 ps, 3.8%; branch 1 at q = (2/7, 1/7, 1/7), ×24, 13 cm⁻¹, 1.1 km/s, 5.8 ps, 3.7%; branch 1 at q = (3/7, 2/7, 1/7), ×48, 19 cm⁻¹, 0.92 km/s, 3.0 ps, 2.5%; branch 1 at q = (3/7, 1/7, 0), ×24, 17 cm⁻¹, 1.1 km/s, 3.4 ps, 2.0%. The modes nearest Γ also stand for the longer waves that the mesh misses, so their shares, and those of the lowest frequencies, depend on the mesh. The four-phonon rates are sampled at random, so the lifetime and share of a mode that is scattered mostly that way can be far off.", "It would be 10% higher without four-phonon scattering, the same with one isotope of each element, and the same by relaxation times. Tunnelling between modes gives 63% of it, or 0.22 W/(m K), which is left out of the shares of the heat above. Our own correction for the longest sound waves, which phono3py's mesh samples poorly, gives 7% of the conductivity. In grains of 100 nm, whose walls scatter every phonon, it is 0.34 W/(m K), or 97% as much. That includes 0.22 W/(m K) of tunnelling, which was calculated again with the walls' scattering added to the modes' widths. Of the heat in those grains, tunnelling aside, half is carried below 19 cm⁻¹ and nine tenths below 109, and the lowest three branches carry 68%. Tunnelling isn't calculated again for the mean values without four-phonon scattering and with one isotope of each element, but is held at 0.22 W/(m K).", "By the fitted force constants, the lowest optical mode at Γ is 30 cm⁻¹, with 59% of its kinetic energy on Ag, 26% on Au and 15% on Se; and the lowest mode of the waves that double the cell, at N, is 22 cm⁻¹, moving the atoms mostly across the wavevector, with 43% of its kinetic energy on Ag, 36% on Au and 21% on Se. Under 40 cm⁻¹ the fit can be off by tens of cm⁻¹, and can hide a weak instability. A mode can be low because its atoms are heavy, so these shares needn't show which atom is held most loosely.", "At 300 K its phonons are strongly damped. Heat then also shifts their frequencies, which is left out, and can change the value by a third or more.", "A separate calculation of its harmonic spectrum, by frozen waves, found no imaginary mode at its own wavevectors.", "The remaining notes are on the crystal's structure and ground state.", "The ground state's band edges weren't searched for again with spin–orbit coupling, so its gap with that may be too wide."]}, "run_times": {"this_property": ["Drawing of randomly displaced supercells: 2 s on 4 vCPUs (AMD EPYC).", "r²SCAN single point, 50 runs: from 48 s (72 atoms, 12 k-points) to 2.8 min (120 atoms, 16 k-points) on 16 vCPUs (AMD EPYC), summing to 82 min.", "r²SCAN DFPT permittivity and Born charges with their ground state (24 atoms, 5×5×5 k-mesh, further k-points of its own for the field's response): 2.5 min on 16 vCPUs (AMD EPYC).", "phono3py and FourPhonon, phonon Boltzmann transport with three-phonon scattering and randomly sampled four-phonon processes, after a fit of force constants to given forces (24 atoms, 343 three-phonon q-points): 2.2 min on 16 vCPUs (Intel Xeon).", "Together these used 23 vCPU-hours."]}}